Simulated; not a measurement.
{"formula": "Ra2Ca2Bi2O", "space_group": "I4/mmm", "property": "spin–orbit splittings at the band edges", "method": {"name": "r²SCAN with spin–orbit coupling", "program": "dft", "known_error": "In our tests on 11 semiconductors with no atom heavier than tellurium, r²SCAN's split-off energies were typically 5% under the measured ones (in Carrier and Wei, arXiv:cond-mat/0403409), while its gaps are usually too narrow, and its spin splittings have had only one test against measurement (Sakano et al., arXiv:1205.3005)."}, "notes": ["The bands, and so the gap, were made self-consistent with spin–orbit coupling, with no atom moved.", "The crystal has an inversion, which with time reversal keeps every level twofold, so no band's spins are split.", "Coordinates of k are in the reciprocal axes of the conventional cell.", "The remaining notes are on the crystal's structure and ground state.", "Nearly all the compounds of Ra from which the hull is built are copies of like elements' compounds, so a missing competing phase is likelier than usual.", "The ground state's two gaps alone don't show whether spin–orbit coupling has inverted the bands.", "Without spin–orbit coupling, the gap in r²SCAN+rVV10 of a compound of Pb, Bi or Po can be far wider than the real one, as it is in PbTe and Bi₂Te₃.", "With spin–orbit coupling a gap in r²SCAN+rVV10 is usually too narrow, unless the bands are inverted, so it needn't be nearer the real one than the gap without."], "caution": "Some of these results are doubtful; see the notes after them.", "values": {"r²SCAN_gap_without_the_coupling_eV": 0.75, "r²SCAN_gap_with_the_coupling_eV": 0.16, "valence_top_at": "zone-boundary point k = (0, 0, 1)", "conduction_bottom_at": "zone-boundary point k = (0, 0, 1)", "valence_spin_splitting_meV": 0, "valence_spin_splitting_coefficient_α_eV_Å": 0, "conduction_spin_splitting_meV": 0, "conduction_spin_splitting_coefficient_α_eV_Å": 0}, "structure": {"cell": {"a": 5.005, "c": 18.227}, "sites": [["Ra", "4e", 0, 0, 0.1646], ["Ca", "4c", 0, 0.5, 0], ["Bi", "4e", 0, 0, 0.3762], ["O", "2a", 0, 0, 0]], "relaxed_in": "r²SCAN+rVV10", "starting_structure": "a guess, made by putting other elements into another crystal's structure, with its cell estimated from like compounds, by learned potentials and a fit to DFT's volumes"}, "ground_state": {"method": "r²SCAN+rVV10", "program": "dft", "energy_above_hull_meV_per_atom": 0, "magnetic_order": "none"}, "notes_on_the_results": {"notes": ["In so narrow a gap the coupling may have inverted the bands, which this calculation doesn't check.", "Without the coupling, neither edge is a threefold level that lies clear of the other bands, so no split-off energy is given."]}, "run_times": {"this_property": ["r²SCAN single point, 2 runs (7 atoms): 18 s (75 k-points) and 22 s (243 k-points) on 4 vCPUs (Intel Xeon).", "r²SCAN single point with band energies, 2 runs (7 atoms, 100 k-points): 25 s (bands at 3 k-points) and 28 s (bands at 61 k-points) on 4 vCPUs (Intel Xeon).", "r²SCAN+SOC single point with band energies (7 atoms, 64 k-points, with a search for the band edges over many further k-points): 80 s on 16 vCPUs (Intel Xeon).", "Together these used 28 vCPU-minutes."]}}